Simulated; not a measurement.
{"formula": "KNa2O(OH)", "space_group": "I4mm", "property": "point defect", "of": {"defect": "K vacancy"}, "method": {"name": "r²SCAN supercell at one k-point, searched from several starting structures in PBEsol, corrected for its size, and set against HSE06's band edges", "program": "VASP 6.6.1, with our DFT code for the band edges and the permittivity, and pydefect 0.10.1 for the correction", "known_error": "This sort of defect wasn't checked systematically, but donors' levels deeper than 0.1 eV were 0.4 eV from measured ones on average, and anion vacancies' 0.6 eV, and localised holes were up to 0.8 eV too deep; formation energies were 0.5 eV off for Schottky and Frenkel pairs, nearly all in halides, and a like calculation of neutral oxygen vacancies was 0.8 eV off."}, "notes": ["Charges from +1 to −1 were calculated, in a supercell of 54 atoms whose images lie 9.8 Å apart. There, at one mean-value k-point, away from Γ, VASP relaxed five defect structures with PBEsol, and then, with r²SCAN, the best at each charge that the defect held. A relaxation stops, often at its first step in the second functional, once it is predicted to gain under 4 meV more in the first or 8 meV in the second, and that gain is counted. One that runs out of steps may have up to 50 meV left. The size correction (after Kumagai and Oba) uses a static permittivity of 8.2 to 14.2 by axis.", "The remaining notes are on the crystal's structure and ground state.", "The gap in r²SCAN is typically 20 to 30% too narrow, by our tests."], "caution": "Some of these results are doubtful; see the notes after them.", "values": {"host_band_gap_eV": 3.84, "stable_charges": [0, -1], "further_charges_may_be_stable": true, "transition_levels": [{"charges": "0/-1", "above_valence_band_eV": 1.28, "below_conduction_band_eV": 2.56, "kind": "hole localised at the defect"}], "formation_energy_with_fermi_level_at_valence_band_top_eV": {"0": 0.94, "-1": 2.22}, "formation_energy_with_fermi_level_in_mid_gap_eV": 0.3, "growth_for_these_energies": {"favours_the_defect": "most", "chemical_potentials_from_elements_at_0_K_eV": {"K": -1.49}, "in_equilibrium_with": ["the phases into which the crystal would decompose, in its place", "O₂ gas at 1000 K and 1 bar", "solid Na₂O from the Materials Project", "solid KOH from the Materials Project", "solid NaOH from the Materials Project"]}, "opposite_growth": {"chemical_potentials_from_elements_at_0_K_eV": {"K": 0.0}, "in_equilibrium_with": ["the phases into which the crystal would decompose, in its place", "elemental K"], "adds_to_formation_energy_eV": 1.49}, "unpaired_electrons": {"0": 1, "-1": 0}, "capture_of_a_carrier": {"charge_before": 0, "captures": "electron", "zero_phonon_line_eV": 2.56, "relaxation_energy_eV": 0.88, "mean_phonon_energy_meV": 77, "huang_rhys_factor": 11.5, "classical_barrier_to_nonradiative_capture_eV": 0.8, "emission_peak_if_radiative_eV": 1.68, "emission_width_at_300_K_eV": 0.64}}, "structure": {"cell": {"a": 3.901, "c": 10.448}, "sites": [["K", "2a", 0, 0, 0], ["Na", "4b", 0, 0.5, 0.2416], ["O", "2a", 0, 0, 0.364], ["O", "2a", 0, 0, 0.6302], ["H", "2a", 0, 0, 0.4601]], "relaxed_in": "r²SCAN", "starting_structure": "a calculated one, made by putting other elements into a structure from the Materials Project or the Crystallography Open Database and relaxing it with the learned potential PET-OMat"}, "ground_state": {"method": "r²SCAN", "program": "our DFT code", "energy_above_hull_meV_per_atom": 41, "magnetic_order": "none"}, "notes_on_the_results": {"notes": ["Aligned by the mean electrostatic potential, HSE06's valence-band top lies 0.73 eV below r²SCAN's, and its conduction-band bottom 0.13 eV above r²SCAN's, whose gap is 2.98 eV with the supercell's settings. Unless it is said below, a deep level stays put while those edges move, so its depth changes by that edge's shift.", "At the level (0/−1) the hole is localised on a single O (one with 3 K and 4 Na neighbours). Its energy is taken from the orbital that it empties, in the distorted cell with that orbital filled, since r²SCAN would spread it out, and moves with the valence-band top from r²SCAN to HSE06. It isn't known whether the defect can turn positive, since no starting structure put a second hole into the first one's distortion.", "At a charge of −1, its 4 nearest H (at first 2.79 Å away) move by under 0.05 Å on average, its 8 nearest O (at first 3.08 to 3.10 Å away) move about 0.05 Å outwards, and its 8 nearest Na (at first 3.19 to 3.33 Å away) move about 0.15 Å inwards. At a charge of 0 the defect has the localised hole. 82% of its orbital is on one O. The O's 4 bonds to Na, of 2.23 to 2.26 Å, lengthen by 0.03 Å, and its 3 bonds to K, of 3.00 to 3.05 Å, lengthen by between 0.21 and 0.28 Å.", "These energies put the crystal 41 meV per atom above its competing phases of other formulas, so it is taken as level with them, which narrows the chemical potentials' range or fixes them.", "At a charge of 0 the defect can capture an electron from the conduction-band bottom, which frees 2.56 eV. The atoms then move, by 2.6 amu^½ Å in mass-weighted distance, and give 0.88 eV to phonons, so the emission peaks at 1.68 eV. Of that relaxation, 0.55 eV is the correction for the cell's size, mostly for the ions' polarisation beyond it. The motion and its forces are only those within the cell. By the forces that set off that motion, the phonons' mean energy is 77 meV, and so the Huang–Rhys factor is 12. That makes the band 0.61 eV wide at half its height in the cold, and 0.64 eV at 300 K. The two states' parabolas cross 0.80 eV up, which is the classical barrier to capture without light. Any error in HSE06's gap passes into these energies. Stiff modes rule the phonons' mean energy, so the Huang–Rhys factor is a lower bound. In our tests in GaN, this method's emission peaks were 0.15 to 0.9 eV too low.", "With the Fermi level at the valence-band top, Na on K's site and a distant vacancy of Na together cost 1.1 eV less, so there this vacancy may turn into such a pair. By this method a hole also traps itself in the perfect crystal, by 0.74 eV, so no more than the rest of its depth binds it to the defect.", "H₂ and O₂ are taken as no richer than at 1000 K and 1 bar, and all else is at 0 K. With the Fermi level less than 1.62 eV below the conduction-band bottom its energy is below zero, so it would form until it had pushed the Fermi level back.", "HSE06 often makes so wide a gap too narrow, by a few tenths of an eV or, in the widest, by over 2 eV, so levels may lie further from one edge or both than is given, and one just inside the true gap may be missed. The edges' error also passes into the formation energies of charged states, and of those with a shallow or localised carrier."]}, "run_times": {"this_property": ["Our DFT code, r²SCAN single point (6 atoms, 128 k-points): 5 s on 4 vCPUs (Intel Xeon).", "Our DFT code, HSE06 single point with band energies, 2 runs (6 atoms, 147 k-points): 2.6 min (bands at 2 k-points) and 2.7 min (bands at 1 k-point) on 16 vCPUs (Intel Xeon).", "Our DFT code, r²SCAN single point with band energies (6 atoms, 243 k-points, bands at 4 k-points): 5 s on 4 vCPUs (Intel Xeon).", "Our DFT code, r²SCAN DFPT Γ-point phonons, permittivity and Born charges with their ground state (6 atoms, 128 k-points, further k-points of its own for the field's response): 17 s on 4 vCPUs (Intel Xeon).", "pydefect, finite-size charge corrections, 11 runs: 2 to 4 s each on 4 vCPUs (AMD EPYC), summing to 33 s.", "Its runs, timed or not, include those on the perfect crystal, and any on an element, but not those behind its hull of competing phases."]}}